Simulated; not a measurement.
{"step": "AlH(CH3)2Cl* → Al(CH3)2Cl* + H*", "face": "RuAl(110)", "about": "Part of a network of reactions for the thermal atomic layer deposition of RuAl on itself. The slab was cut from the crystal at rev-vdW-DF2's lattice (a = 2.993 Å), and is 6.3 Å thick, with its lowest 50% of atoms held and Al and Ru outermost. In rev-vdW-DF2 its surface energy is 42% above that of the lowest face that was tried, (100), at chemical potentials midway between those of the film's equilibria with its two neighbouring solids. In rev-vdW-DF2's tests of this slab with Cl, CO and an adatom, a finer k-mesh than the energies' moved an energy of adsorption by up to 0.007 eV (0.4%), a wider cell (where the site was the same) by 0.01 eV (0.6%), and more held layers by 0.05 eV (2.7%), where the percentages are of those energies' mean size. The clean slab has no moment in rev-vdW-DF2, but r²SCAN+rVV10 has a magnetic state that is 1 meV an atom lower, which isn't used.", "method": "Plane-wave PAW DFT in our DFT code. rev-vdW-DF2 made the structures and vibrations, from starts that learned potentials proposed, and r²SCAN+rVV10, optB88-vdW and RPBE are single points on those structures. optB88-vdW is close kin to rev-vdW-DF2, so their agreement shows little, and RPBE has no dispersion, so it binds large fragments too weakly. A star marks what is adsorbed. Each fragment is alone in its cell on a clean face, where a film that grows is crowded and rough. Energies are electronic, with no zero-point energy unless they say so. The slab is Al32Ru32, with its lowest 32 atoms held, in a cell of 1.01 nm² by 25 Å, with a dipole correction. Its k-mesh is 2×2 shifted for structures and 3×3 for energies, which are extrapolated from a Gaussian smearing of 0.2 eV. Each energy had a search for lower electronic states. rev-vdW-DF2's also tested for a magnet, and the other methods have spin only where it found one. Wavenumbers are with the slab held still, so by the reduced mass the stretch of a bond to one of its atoms is too low, by up to about half where that atom is much the lighter. Reactants and products are each at their lowest found, and apart, from runs that aren't among those timed here. For a metal complex that any cycle doses, a whole silane, H2, O2, O3 and N2O, that is only among the forms in which it lands from the gas. Atoms count as bonded within 1.22 times the sum of their covalent radii plus 0.1 Å, and hollows of different stacking aren't told apart.", "search": "The learned potential PET-MAD began 18 scans and 40 guesses with the bonds half made, and refined the lowest, which it also tried at 24 other places. Another learned potential climbed from 32 copies of the lowest tops. DFT tried 2 of the lowest paths, and a lower one may exist. Moves between sites and conformers are taken to be faster than the step. One calculator jumped between all these structures, which is the likely cause of any warning on its trajectory's energy.", "known_errors": ["Against 15 barriers of small molecules on Ru, Rh, Ir and NiAl, derived from measurements (three are those of functionals that match molecular beams, one of them RPBE), the mean absolute error was 0.41 eV (46% of the mean size) in rev-vdW-DF2, 0.50 (55%) in r²SCAN+rVV10, 0.35 (39%) in optB88-vdW and 0.16 (18%) in RPBE. On average rev-vdW-DF2 put the 7 from the gas 0.56 eV (77%) too low, the 5 splittings on the surface 0.29 eV (31%) too low and the 3 recombinations 0.28 eV (22%) too high. In rev-vdW-DF2, 29 differences between them of over 0.2 eV (0.87 on average) were 58% off, and 86% had the right sign. So rev-vdW-DF2 missed our pass mark (0.2 eV and 25%, with differences under 50% off and 85% right in sign). RPBE met it. Trends between faces are barely tested. No measured case had a halogen, a precursor or a large ligand, or was on Mo or a silicide.", "In all 26 whole reactions that were checked against tabulated enthalpies (of metal halides, carbonyls and RuO₄), all four methods put the way from the gaseous precursor to the film too far uphill, by a mean 1.6 to 1.9 eV a molecule (47% to 57% of the mean size). Their spread doesn't show this error, and how it's shared among the steps is unknown.", "A random 162 steps were searched again on PET-MAD alone, about three times as hard and from another seed. In rev-vdW-DF2 its top was over 0.1 eV lower (about 14% of a typical barrier) in 24, and that much higher in 11. Only 10 of the lower ones were converged saddles that lead to the products, and those were at most 0.5 eV lower.", "As a test of the program alone, VASP made r²SCAN+rVV10 single points on the same structures for 1099 steps of smaller fragments without spin. Its barriers differed from our DFT code's by a mean 0.004 eV (0.6% of their mean size), and by at most 0.03."], "outcome": "The top is a saddle that was converged on DFT's forces, with a negative curvature along its mode. DFT relaxations from its two sides gave the structures before and after it. Those could stop at 0.05 eV/Å, so either may be a shelf and no true minimum. The saddle's mode hardly changes the reacting Al–H distance, so it's mainly another motion, such as a turn, a slide or an approach to the slab.", "top_above_the_reactants_eV": {"rev-vdW-DF2": 0.06, "r²SCAN+rVV10": 0.14, "optB88-vdW": 0.02, "RPBE": 0.01, "range": "0.13 eV, of values near zero (0.12 eV without RPBE)"}, "reaction_energy_eV": {"rev-vdW-DF2": -0.53, "r²SCAN+rVV10": -0.55, "optB88-vdW": -0.54, "RPBE": -0.62, "range": "0.09 eV, 16% of their mean size (0.02 eV without RPBE)", "signs": "agree"}, "rates": {"about": "By transition-state theory, at kT/h over the highest in free energy of the top and the two sides, with no tunnelling, diffusion or count of equivalent paths. Where two fragments meet, a constant is per site, and is to be multiplied by both coverages. The adsorbate's atoms vibrate harmonically on a rigid slab, with imaginary modes and those under 50 cm⁻¹ raised to that, which understates the entropy of what is loosely bound.", "°C": [200, 300, 400], "forward": {"rev-vdW-DF2_zero_point_change_to_the_top_eV": -0.01, "rev-vdW-DF2_prefactor_over_the_top_at_300_°C_per_s": "4.6e+12", "log10_rate_constant_per_s": {"rev-vdW-DF2": [12.1, 12.3, 12.3], "r²SCAN+rVV10": [11.3, 11.5, 11.7], "optB88-vdW": [12.6, 12.6, 12.7], "RPBE": [12.7, 12.7, 12.7], "range": [1.4, 1.2, 1.0], "range_without_RPBE": [1.3, 1.1, 1.0]}}, "backward": {"rev-vdW-DF2_zero_point_change_to_the_top_eV": -0.03, "rev-vdW-DF2_prefactor_over_the_top_at_300_°C_per_s": "3.2e+12", "log10_rate_constant_per_s": {"rev-vdW-DF2": [6.5, 7.6, 8.3], "r²SCAN+rVV10": [5.4, 6.7, 7.5], "optB88-vdW": [6.8, 7.8, 8.5], "RPBE": [6.1, 7.2, 8.0], "range": [1.4, 1.1, 1.0], "range_without_RPBE": [1.4, 1.1, 1.0]}}}, "in_rev-vdW-DF2": {"apart": {"AlH(CH3)2Cl*": "Al to 1 Al and 2 Ru; C to 1 Ru; Cl to 1 Al and 2 Ru; H to 1 Al and 2 Ru", "Al(CH3)2Cl*": "Al to 1 Al and 2 Ru; C to 1 Ru; Cl to 1 Ru", "H*": "H to 2 Ru"}, "along_the_path": {"before": {"eV_against_the_top_on_the_structures_mesh": -0.06, "parting_Al1–H11_Å": 2.0, "bonded": "Al to 1 Al and 2 Ru; C to 1 Ru; Cl to 1 Al and 2 Ru; H to 1 Al and 2 Ru"}, "top": {"eV_against_the_top_on_the_structures_mesh": 0.0, "parting_Al1–H11_Å": 2.26, "bonded": "Al to 1 Al and 1 Ru; Cl to 1 Al and 2 Ru; H to 1 Al and 2 Ru"}, "after": {"eV_against_the_top_on_the_structures_mesh": -0.83, "parting_Al1–H11_Å": 3.05, "bonded": "Al to 2 Al and 2 Ru; C to 1 Ru; Cl to 1 Al and 2 Ru; H to 2 Ru"}}, "at_the_top": {"bonds_to_the_slab_Å": {"Al1–Ru(s)": [2.55], "Al1–Al(s)": [2.97], "Cl10–Ru(s)": [2.5, 2.55], "Cl10–Al(s)": [2.55], "H11–Ru(s)": [1.74, 1.91], "H11–Al(s)": [1.88]}, "own_bonds_Å": {"Al1–C2": 1.99, "Al1–C6": 1.97}, "bader_charge_e": -0.45, "bader_charges_e": {"Al1": 2.08, "C2": -0.69, "C6": -0.7, "Cl10": -0.64}, "work_function_eV": {"clean": 4.91, "with_it": 4.88}, "d_band_centre_of_the_bonded_atoms_when_clean_eV": -0.83, "largest_move_of_a_slab_atom_Å": 0.12, "wavenumbers_cm-1": "13i 64 83 91 101 123 133 139 147 193 199 236 543 551 587 633 646 678 697 940 1155 1181 1338 1360 1370 1389 1394 2697 2922 2936 2989 2998 3002", "structure_Å": "Al1 0.00 0.00 2.42; C2 -0.65 -1.73 3.15; H3 0.16 -2.29 3.65; H4 -1.04 -2.43 2.36; H5 -1.47 -1.61 3.87; C6 0.38 1.50 3.65; H7 1.46 1.54 3.86; H8 0.10 2.47 3.22; H9 -0.16 1.37 4.60; Cl10 -2.73 0.84 1.96; H11 0.67 -1.53 0.89; Al(s) -1.55 -0.07 -0.11; Ru(s) 0.99 -0.02 0.06; Ru(s) -4.19 -0.01 0.05; Ru(s) -2.53 2.42 0.02; Al(s) 1.95 -2.53 -0.06; Ru(s) -0.72 -2.52 0.04"}}, "notes": ["Past the top further bonds part, to give Al(CH3)2* + Cl* + H*, so the path doesn't end at the equation's products, and any backward rate follows only from detailed balance."], "run_times": ["a search for a fragment's poses with the learned potential PET-MAD (75 atoms): 351 s on 16 vCPUs (Intel Xeon).", "a search for a step's saddles with the learned potential PET-MAD (75 atoms): 625 s on 16 vCPUs (AMD EPYC).", "rev-vdW-DF2 search for a saddle and its ends in our DFT code, with the learned potential PET-MAD choosing the steps (75 atoms): 1,452 s on 16 vCPUs (Intel Xeon).", "rev-vdW-DF2 relaxation of a slab in our DFT code (64 atoms): 22 s on 16 vCPUs (AMD EPYC).", "rev-vdW-DF2 single point on a slab in our DFT code, with a search for lower electronic states, 3 runs (64 to 75 atoms): 15 to 615 s each on 16 vCPUs (AMD EPYC, Intel Xeon).", "r²SCAN+rVV10 single point on a slab in our DFT code, with a search for lower electronic states, 2 runs (64 to 75 atoms): 129 to 202 s each on 16 vCPUs (Intel Xeon).", "optB88-vdW single point on a slab in our DFT code, with a search for lower electronic states, 2 runs (64 to 75 atoms): 29 to 74 s each on 16 vCPUs (AMD EPYC, Intel Xeon).", "RPBE single point on a slab in our DFT code, with a search for lower electronic states, 2 runs (64 to 75 atoms): 24 to 33 s each on 16 vCPUs (AMD EPYC, Intel Xeon).", "searches for saddles and their ends with a learned potential, and not DFT (75 atoms): 29 s on one shared H100.", "rev-vdW-DF2 force constants of an adsorbate by finite differences in our DFT code, 2 runs (75 atoms): 676 to 1,322 s each on 16 vCPUs (AMD EPYC, Intel Xeon)."]}